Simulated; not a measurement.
{"formula": "FeSn2F6", "space_group": "P-1", "property": "Bader charges", "method": {"name": "r²SCAN+U+rVV10 (U = 2.5 eV on Fe), with Bader's analysis of the density", "program": "our DFT code", "known_error": "In our tests on over 100 crystals, our DFT code's and VASP's mean charges of an element differed by 0.01 e in the median, and by about 0.3 e at most, in perchlorates, where our DFT code's match a calculation with all the electrons."}, "notes": ["A Bader charge is not an oxidation state: in a salt it's usually smaller, and in an alloy it also counts how the atoms share the space.", "Our own script averages the atoms' charges, and gives any maximum of the density on a bond between two like atoms of a non-metal or metalloid to those atoms.", "The values leave out spin–orbit coupling.", "The remaining notes are on the crystal's structure and ground state.", "In our tests on five chlorides and bromides, the gap in r²SCAN with a U was up to 1.5 eV too narrow. We have tested no fluoride, whose gap may be several eV too narrow.", "r²SCAN+U+rVV10 can choose the wrong magnetic order, or give one to a crystal that really has none."], "structure": {"cell": {"a": 4.205, "b": 5.938, "c": 5.981, "alpha": 61.4, "beta": 90.04, "gamma": 89.73}, "sites": [["Fe", "1a", 0, 0, 0], ["Sn", "2i", 0.1612, 0.3372, 0.3306], ["F", "2i", 0.2021, 0.3699, 0.8879], ["F", "2i", 0.2054, 0.8896, 0.7634], ["F", "2i", 0.2007, 0.7378, 0.3666]], "relaxed_in": "r²SCAN+U+rVV10 (U = 2.5 eV on Fe)", "starting_structure": "a calculated one from the Alexandria database"}, "values": {"mean_charges_e": {"Fe": 1.58, "Sn": 1.64, "F": -0.81}, "mean_basin_volumes_Å3": {"Fe": 11.3, "Sn": 19.4, "F": 13.5}}, "ground_state": {"method": "r²SCAN+U+rVV10", "program": "our DFT code", "energy_above_hull_meV_per_atom": 81, "magnetic_order": "antiferromagnetic"}, "notes_on_the_results": {"notes": ["The remaining notes are on the crystal's structure and ground state.", "Another structure of this formula, one from Alexandria in space group P2_1/c, lies 34 meV per atom below the crystal."]}, "run_times": {"this_property": ["Our DFT code, r²SCAN+U+rVV10 single point with Bader charges (18 atoms, 150 k-points, spin-polarised): 53 s on 16 vCPUs (AMD EPYC)."]}}